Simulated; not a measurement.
{"formula": "SrPt4Sn", "space_group": "F-43m", "property": "orbital make-up of the electronic states", "method": {"name": "r²SCAN, with Löwdin's projections of the states", "program": "our DFT code", "known_error": "In our tests on 61 crystals, our DFT code and VASP agreed within 0.05 eV on a centre and 1 point on a share nine times in ten, but another choice of orbitals often changes a share by 10 to 60% of itself, and typically moves a centre by 0.1 eV, or by 0.3 for an early metal's d and 0.7 for a metal's p."}, "notes": ["Our DFT code projects the states on free atoms' orbitals, made orthogonal by Löwdin's method, and our own script averages over energy, so counts and shares are approximate.", "A shell's centre is the mean energy of the middle 80% of its filled states, over all its element's atoms, and its marks are the means around their 10% and 90% points. Its count includes its share of the bonds, so a formally empty shell has one too.", "Energies are from the Fermi level, and states are counted down to −12 eV, or −17 for Sn 5s and Sn 5p. A shell may have gaps between its marks, so its centre is a mean and needn't be a level. Weight in a distant band can pull a mark far out, and the centre too.", "Densities of states are of both spins, and are converged to about 5%, except beside narrow peaks and in dips. Those at the Fermi level are averaged over about 0.1 eV, so beside a steep edge they take in its tail.", "The rest of the states lies in shells that aren't named, such as most elements' outer s, or in no orbital, as between the atoms. Most metals' empty p shells aren't projected on, so their neighbours' counts and shares take in part of that weight.", "The empty d shell of Sr is projected on for the shares, and not for the counts.", "The d shell of Sr is wide enough to take in part of the neighbours' states, so its weight at the Fermi level can be too high.", "These states are calculated without spin–orbit coupling, which would split Pt 5d and Sn 5p."], "structure": {"cell": {"a": 7.7}, "sites": [["Sr", "4a", 0, 0, 0], ["Pt", "16e", 0.6245, 0.6245, 0.6245], ["Sn", "4c", 0.25, 0.25, 0.25]], "relaxed_in": "r²SCAN", "starting_structure": "a calculated one from the Alexandria database"}, "values": {"filled_shells": {"Pt 5d": {"electrons_per_atom": 9.1, "centre_eV": -3.21, "lower_mark_eV": -5.4, "upper_mark_eV": -1.2}, "Sn 5s": {"electrons_per_atom": 1.7, "centre_eV": -7.04, "lower_mark_eV": -9.1, "upper_mark_eV": -1.3}, "Sn 5p": {"electrons_per_atom": 2.4, "centre_eV": -4.05, "lower_mark_eV": -6.1, "upper_mark_eV": -0.8}}, "states_at_the_fermi_level_per_eV_per_atom": 0.55, "mean_states_per_eV_per_atom_in_ranges_from_the_fermi_level": {"−1.5 to 0 eV": 0.76, "−0.3 to 0 eV": 0.5, "0 to 0.3 eV": 0.54, "0 to 1.5 eV": 0.48}, "shares_at_the_fermi_level_percent": {"Pt 5d": 57, "Sn 5p": 21, "Sr 4d": 5, "Sn 5s": 1, "the rest": 16}, "states_at_the_fermi_level_per_eV_per_atom_of_its_element": {"Sr 4d": 0.17, "Pt 5d": 0.48, "Sn 5s": 0.019, "Sn 5p": 0.68}}, "ground_state": {"method": "r²SCAN", "program": "our DFT code", "energy_above_hull_meV_per_atom": 132, "magnetic_order": "none"}, "notes_on_the_results": {"notes": ["Within 1.5 eV of the Fermi level the density of states, per eV and atom and averaged over about 0.1 eV, is highest (1.67) at −1.25 eV. Within 1.5 eV of the Fermi level it is lowest (0.13) at +1.40 eV."]}, "run_times": {"this_property": ["Our DFT code, r²SCAN single point with density of states, 2 runs (6 atoms, 8×8×8 k-mesh, 15×15×15 k-mesh for the density of states): 27 to 29 s each on 4 vCPUs (AMD EPYC).", "Of these, the runs added for the analysis of the shells (methods run: r²SCAN) used 1.9 vCPU-minutes.", "Of these, the runs added for the analysis of the Fermi level (methods run: r²SCAN) used 1.8 vCPU-minutes.", "A calculation may also rest on runs that weren't added for it."]}}